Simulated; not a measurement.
{"formula": "SrIn", "space_group": "I4/mmm", "property": "optical response and colour of a metal", "method": {"name": "r²SCAN", "program": "dft", "known_error": "In our tests on 21 metals, its reflectance near 633 nm missed the measured one by 4 percentage points in the median, but by 19 to 28 in copper, TiN and AuAl₂, and in an earlier test by 38 in VN."}, "notes": ["The spectrum is that of independent particles, without local fields or spin–orbit coupling. The free electrons' damping isn't calculated, but taken as 0.1 eV. The transitions between bands are smeared by 0.1 eV, and their lifetimes, which would smooth peaks and dips, are left out.", "A reflectance is a flat surface's at normal incidence, and the colour is that of its mirror reflection in daylight. They and ε are means over polarisations. The film is free-standing and has that mean ε, and the sunlight is AM1.5G. The sphere is far smaller than the wavelength, and a value for a range is a mean over photon energy.", "The lowest plasmon is taken as the first energy at which ε₁ rises through zero with an ε₂ under 2, or under 5 if that zero is sharp. The strongest peak of energy loss can lie far higher. Over 8 eV ε₁ often grazes zero, so the plasmon can be many eV wide, and another zero could have counted. Its energy hasn't been tested against measurement."], "values": {"unscreened_plasma_energy_of_free_electrons_eV": 3.42, "least_unscreened_plasma_energy_over_polarisations_eV": 2.55, "polarisation_of_plasmon_and_onset": "along c", "lowest_plasmon_eV": 10.32, "interband_onset_eV": null, "reflectance_percent": {"450 nm": 54, "550 nm": 59, "633 nm": 60, "650 nm": 59}, "permittivity_at_633_nm": {"ε1": -6.7, "ε2": 16}, "interband_ε2": {"0.5 eV": 21, "0.75 eV": 31, "1 eV": 33, "1.25 eV": 41, "1.5 eV": 22, "2 eV": 16, "3 eV": 7.2, "5 eV": 4.7}, "plasmonic_quality_−ε1/ε2_at_633_nm": 0.41, "colour_CIELAB": {"L*": 81, "a*": 0, "b*": 5, "C*": 5}, "sunlight_absorbed_by_an_opaque_piece_percent": 39, "daylight_through_a_10_nm_film_percent": 32, "width_of_hyperbolic_range_eV": 0.08, "absorption_of_a_small_sphere_in_water_um2_per_um3": {"400 to 700 nm": 26, "700 to 1350 nm": 5.6}, "mean_interband_ε2_from_800_to_2500_nm": 31}, "structure": {"cell": {"a": 7.702, "c": 8.898}, "sites": [["Sr", "4d", 0, 0.5, 0.25], ["Sr", "4e", 0, 0, 0.2012], ["In", "8h", 0.2925, 0.2925, 0]], "relaxed_in": "r²SCAN", "starting_structure": "a calculated one from the Alexandria database"}, "ground_state": {"method": "r²SCAN", "program": "dft", "energy_above_hull_meV_per_atom": 0, "magnetic_order": "none"}, "notes_on_the_results": {"notes": ["The free electrons' plasma energy is 3.42 eV (2.5 across c and 4.7 along c). The plasmon is given for light polarised along c, where the crystal conducts best. That polarisation's ε₁ first rises through zero at 5.28 eV, but with an ε₂ of 4.1 that is too damped to count as a plasmon. With such a loss a zero counts only if its width is under a fifth of its energy, and this one's width is more than that energy. The lowest zero that is sharp, or has little loss, is the plasmon at 10.32 eV.", "Up to 8 eV, the mean ε₂ of the transitions between bands has a local peak of 46 at 1.2 eV. For light polarised along c, the ε₂ of the transitions between bands is already over 1 at 0.3 eV, the lowest energy that is looked at, so no onset is given. A clear window, in which it stays under 1 just above the plasmon, is looked for only where the plasmon lies under 5 eV.", "At 633 nm, depending on the polarisation, it reflects 61% across c and 58% along c, a contrast of 3 points.", "The absorption of a small sphere of it in water has no strong, clear peak between 0.5 and 5 eV, but rises to 94 μm² per μm³ by 5 eV. The sphere's plasmon needs ε₁ near −3.5 and a small ε₂.", "From 0.59 eV to 0.67 eV the crystal is hyperbolic: ε₁ is negative for one polarisation and positive for another, and in both larger in size than ε₂. The loss matters least at 0.64 eV, where ε is 29 + 28i across c and −39 + 30i along c. Its lower end is set by the positive ε₁, and just beyond it ε is 24 + 24i across c. Its upper end is set by the positive ε₁, and just beyond it ε is 31 + 31i across c."]}, "run_times": {"this_property": ["r²SCAN single point with independent-particle optics (8 atoms, 6×6×6 k-mesh, 138 bands, k·p interpolation between the k-points): 72 s on 4 vCPUs (AMD EPYC)."]}}